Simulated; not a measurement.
{"formula": "TlBa2LaSe4", "space_group": "P2/m", "property": "relaxed structure and formation energy", "method": {"name": "r²SCAN+rVV10", "program": "our DFT code"}, "notes": ["A learned potential took the relaxation's first steps, and DFT finished it. No distortion of lower symmetry was looked for, except any that an order of spins or orbitals brings, so the crystal may be unstable against one.", "The values with spin–orbit coupling rest on a further run, with no atom moved. All the others leave it out. In our tests on six compounds, our DFT code and VASP differed by 0.01 eV per atom on average in the coupling's effect on the formation energy.", "The hull is built from a list of measured and predicted phases of these elements, in the same method. Most of those were relaxed by a learned potential and then loosely by DFT, which in a few left the potential's cell as it was.", "Without spin–orbit coupling, which lowers free atoms of Tl, Pb, Bi and Po, the cohesive energy is too high.", "A label such as Ba1 counts that element's sites, in the structure's order.", "Our list of phases has no other structure of this formula, so none was compared.", "Without spin–orbit coupling, a narrow gap in r²SCAN+rVV10 of a compound of Sb, Te, Hg or Tl can be too wide as well as too narrow."], "values": {"formation_energy_eV_per_atom": -1.966, "energy_above_hull_meV_per_atom": 56, "cohesive_energy_eV_per_atom": 4.7, "band_gap_eV": 0.85, "gap_is_direct": false, "least_direct_gap_eV": 1.46, "density_g_per_cm3": 5.8, "volume_Å3_per_atom": 33.41, "magnetic_order": "none", "formation_energy_with_spin_orbit_eV_per_atom": -1.949, "band_gap_with_spin_orbit_eV": 0.83, "least_direct_gap_with_spin_orbit_eV": 1.43, "dimensions_of_bonding": 3, "is_polar": false, "nearest_neighbours_Å": {"La–Se": 3.02, "Ba–Se": 3.19, "Tl–Se": 3.22}, "neighbours": {"Tl": "6 Se (2 at 3.22 and 4 at 3.27 Å) [TlSe₆ octahedron, angles 83 to 97°]", "Ba1": "6 Se (4 at 3.36 and 2 at 3.39 Å) [BaSe₆ octahedron, angles 85 to 95°]", "Ba2": "6 Se (2 at 3.19 and 4 at 3.20 Å) [BaSe₆ octahedron, angles 86 to 94°]", "La": "6 Se (2 at 3.02 and 4 at 3.11 Å) [LaSe₆ octahedron, angles 86 to 94°]", "Se1": "2 La at 3.11 Å, 3 Ba (1 at 3.19 and 2 at 3.36 Å) and 1 Tl at 3.22 Å", "Se2": "1 La at 3.02 Å, 3 Ba (2 at 3.20 and 1 at 3.39 Å) and 2 Tl at 3.27 Å"}, "lowest_mixture_of_other_formulas": [{"formula": "BaLa2Se4", "space_group": "I-42d", "share_of_atoms": 0.438, "formation_energy_eV_per_atom": -2.383, "structure_is_from": "the Materials Project"}, {"formula": "BaSe", "space_group": "Fm-3m", "share_of_atoms": 0.312, "formation_energy_eV_per_atom": -2.395, "structure_is_from": "the Materials Project"}, {"formula": "Tl4BaSe3", "space_group": "P4/ncc", "share_of_atoms": 0.25, "formation_energy_eV_per_atom": -0.923, "structure_is_by_analogy": true}], "energy_above_that_mixture_meV_per_atom": 56}, "structure": {"cell": {"a": 7.742, "b": 4.558, "c": 8.007, "beta": 108.89}, "sites": [["Tl", "1a", 0, 0, 0], ["Ba", "1e", 0.5, 0.5, 0], ["Ba", "1g", 0.5, 0, 0.5], ["La", "1f", 0, 0.5, 0.5], ["Se", "2m", 0.2314, 0, 0.7302], ["Se", "2n", 0.2399, 0.5, 0.2691]], "relaxed_in": "r²SCAN+rVV10", "before_relaxation": {"source": "a calculated one from the Alexandria database", "space_group": "P2/m", "cell": {"a": 7.82, "b": 4.608, "c": 8.087, "beta": 108.87}, "sites": [["Tl", "1a", 0, 0, 0], ["Ba", "1e", 0.5, 0.5, 0], ["Ba", "1g", 0.5, 0, 0.5], ["La", "1f", 0, 0.5, 0.5], ["Se", "2m", 0.2303, 0, 0.7288], ["Se", "2n", 0.2387, 0.5, 0.2708]]}}, "notes_on_the_results": {"notes": ["Through its 6 Se, Tl shares edges with 2 Tl, 6 Ba and 4 La, and corners with 6 Ba. Through its 6 Se, Ba1 shares edges with 4 Tl, 6 Ba and 2 La, and corners with 6 La. Through its 6 Se, Ba2 shares edges with 2 Tl, 6 Ba and 4 La, and corners with 6 Tl. Through its 6 Se, La shares edges with 4 Tl, 6 Ba and 2 La, and corners with 6 Ba.", "The formation energy is relative to hcp Tl, bcc Ba, double hcp La and trigonal Se.", "No moments survive from a start with parallel spins.", "The band gap is indirect, from the zone-boundary point k = (0, 0, 0.5) to Γ. The least direct gap lies at a point near k = (0.14, 0, −0.41). Here k is in the reciprocal axes of the conventional cell."], "on_the_method": {"known_error": "On compounds with a large volume per atom in our tests, it missed measured formation enthalpies by 0.06 eV per atom and volumes by 1.7% on average. Its competing phases and elements may have used any of our builds. Put on one zero, their energies agreed within 0.13 meV per atom in nine of ten, but about one magnetic run in fifty ended in another state."}}, "run_times": {"relaxation_and_ground_state": ["The learned potential PET-MAD, first guess at the structure, which DFT may not use (8 atoms): 18 s on 4 vCPUs (AMD EPYC).", "Our DFT code, r²SCAN+rVV10 single point, 2 runs (8 atoms): 16 s (32 k-points, spin-polarised) and 16 s (48 k-points) on 4 vCPUs (Intel Xeon).", "Our DFT code, r²SCAN+rVV10 relaxation (8 atoms, 32 k-points, 6 steps): 20 s on 4 vCPUs (Intel Xeon).", "Our DFT code, r²SCAN+rVV10 relaxation (8 atoms, 144 k-points, 4 steps): 13 s on 16 vCPUs (Intel Xeon).", "Our DFT code, r²SCAN+rVV10 single point with band energies (8 atoms, 96 k-points, bands at 163 k-points): 12 s on 16 vCPUs (Intel Xeon).", "Our DFT code, r²SCAN+rVV10 single point with band energies (8 atoms, 96 k-points, bands at 32 k-points): 21 s on 4 vCPUs (Intel Xeon).", "Our DFT code, r²SCAN+rVV10+SOC single point with band energies (8 atoms, 48 k-points, bands at 13 k-points): 6 s on 16 vCPUs (AMD EPYC).", "Together these used 14 vCPU-minutes."]}}